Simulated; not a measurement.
{"formula": "Na3CeSb2Te6", "space_group": "C2/m", "property": "relaxed structure and formation energy", "method": {"name": "r²SCAN+rVV10", "program": "dft", "known_error": "On compounds with a large volume per atom in our tests, it missed measured formation enthalpies by 0.06 eV per atom and volumes by 1.7% on average. Its competing phases and elements may have used any of our builds. Put on one zero, their energies agreed within 0.13 meV per atom in nine of ten, but about one magnetic run in fifty ended in another state."}, "notes": ["A learned potential took the relaxation's first steps, and DFT finished it. No distortion of lower symmetry was looked for, except any that an order of spins or orbitals brings, so the crystal may be unstable against one.", "The values with spin–orbit coupling rest on a further run, with no atom moved and the spins started along c. All the others leave it out.", "The hull is built from a list of measured and predicted phases of these elements, in the same method. Most of those were relaxed by a learned potential and then loosely by DFT, which in a few left the potential's cell as it was.", "A label such as Na1 counts that element's sites, in the structure's order.", "The formation energy is relative to bcc Na, fcc Ce, rhombohedral Sb and trigonal Te.", "Our list of phases has no other structure of this formula, so none was compared.", "r²SCAN leaves the 4f electron of trivalent Ce at the Fermi level, which can make an insulator a metal. A partly filled 4f shell has several states in r²SCAN, and a calculation can end in one that is up to 0.1 eV per atom above the lowest.", "Its gap is called direct or indirect in the zone of the magnetic cell, which is twice as large as the crystal's primitive cell and folds its bands.", "r²SCAN+rVV10 can choose the wrong magnetic order, or give one to a crystal that really has none.", "The moment on Ce is the spin alone, without the orbital moment, which opposes the spin and is usually larger."], "caution": "Some of these results are doubtful; see the notes after them.", "values": {"formation_energy_eV_per_atom": -0.869, "energy_above_hull_meV_per_atom": 8, "cohesive_energy_eV_per_atom": 3.23, "band_gap_eV": 1.02, "gap_is_direct": true, "least_direct_gap_eV": 1.02, "density_g_per_cm3": 5.27, "volume_Å3_per_atom": 31.97, "magnetic_order": "antiferromagnetic", "kind_of_order_is_decided_in_this_method": false, "net_moment_μB_per_formula_unit": 0.0, "formation_energy_with_spin_orbit_eV_per_atom": -0.86, "band_gap_with_spin_orbit_eV": 0.95, "dimensions_of_bonding": 3, "is_polar": false, "nearest_neighbours_Å": {"Sb–Te": 3.07, "Na–Te": 3.16, "Ce–Te": 3.19}, "neighbours": {"Na1": "6 Te (2 at 3.16 and 4 at 3.27 Å) [NaTe₆ octahedron, angles 86 to 94°]", "Na2": "6 Te (2 at 3.17, 2 at 3.26 and 2 at 3.27 Å) [NaTe₆ octahedron, angles 86 to 94°]", "Ce": "6 Te at 3.19 Å [CeTe₆ octahedron]", "Sb": "6 Te (2 at 3.07, 2 at 3.08 and 2 at 3.10 Å) [SbTe₆ octahedron]", "Te1": "2 Sb at 3.10 Å, 3 Na (1 at 3.16 and 2 at 3.26 Å) and 1 Ce at 3.19 Å", "Te2": "2 Sb at 3.07 and 3.08 Å, 3 Na (1 at 3.17 and 2 at 3.27 Å) and 1 Ce at 3.19 Å"}, "lowest_mixture_of_other_formulas": [{"formula": "NaSbTe2", "space_group": "R-3m", "share_of_atoms": 0.667, "formation_energy_eV_per_atom": -0.532, "structure_is_from": "the Materials Project"}, {"formula": "NaCeTe2", "space_group": "Fd-3m", "share_of_atoms": 0.333, "formation_energy_eV_per_atom": -1.569, "structure_is_by_analogy": true}], "energy_above_that_mixture_meV_per_atom": 8}, "structure": {"cell": {"a": 7.722, "b": 13.386, "c": 7.858, "beta": 109.14}, "sites": [["Na", "2a", 0, 0, 0], ["Na", "4g", 0, 0.3338, 0], ["Ce", "2d", 0, 0.5, 0.5], ["Sb", "4h", 0, 0.1674, 0.5], ["Te", "4i", 0.2353, 0, 0.7379], ["Te", "8j", 0.2509, 0.3274, 0.7364]], "relaxed_in": "r²SCAN+rVV10", "before_relaxation": {"source": "a calculated one from the Alexandria database", "space_group": "C2/m", "cell": {"a": 7.793, "b": 13.503, "c": 7.972, "beta": 109.01}, "sites": [["Na", "2a", 0, 0, 0], ["Na", "4g", 0, 0.3317, 0], ["Ce", "2d", 0, 0.5, 0.5], ["Sb", "4h", 0, 0.1668, 0.5], ["Te", "4i", 0.2355, 0, 0.7345], ["Te", "8j", 0.2485, 0.3285, 0.7321]]}}, "notes_on_the_results": {"notes": ["A run with spin–orbit coupling can settle in several states, so it was started both afresh and from the saved density of a run without the coupling. The start from the density gives the values with the coupling, since it ended 50 meV per Ce atom below the fresh start, which had a gap of 0.85 eV. These starts can't rule out a still lower state. Each run that read the density was on the DFT code, and its time includes a repeat of the run that saved it.", "Through its 6 Te, each Na shares edges with 6 Na, 2 Ce and 4 Sb, and corners with 2 Ce and 4 Sb. Through its 6 Te, Ce shares edges with 6 Na and 6 Sb, and corners with 6 Na. Through its 6 Te, Sb shares edges with 6 Na, 3 Ce and 3 Sb, and corners with 6 Na.", "The magnetic order is undecided, since the states that were compared may fill their orbitals differently.", "Beside the open 4f shell of trivalent Ce, the gap in r²SCAN+rVV10 usually opens at the 4f levels, and one of this size was typically a third of HSE06's in our tests."]}, "run_times": {"relaxation_and_ground_state": ["The learned potential PET-MAD, first guess at the structure, which DFT may not use (12 atoms): 15 s on 4 vCPUs (AMD EPYC).", "r²SCAN+rVV10 single point (12 atoms, 3×3×3 k-mesh, spin-polarised): 5.6 min on 4 vCPUs (AMD EPYC).", "r²SCAN+rVV10 single point, 9 runs (spin-polarised): from 28 s (12 atoms, 4×4×4 k-mesh, light settings) to 9.0 min (24 atoms, 48 k-points) on 16 vCPUs, summing to 33 min.", "r²SCAN+rVV10 relaxation (12 atoms, 60 k-points, spin-polarised, 6 steps): 3.6 min on 16 vCPUs (Intel Xeon).", "r²SCAN+rVV10 single point (12 atoms, 60 k-points, light settings): 8 s on 4 vCPUs (AMD EPYC).", "r²SCAN+rVV10 single point, 2 runs (24 atoms, 32 k-points, spin-polarised, light settings): 28 to 59 s each on 16 vCPUs (Intel Xeon).", "r²SCAN+rVV10 single point with band energies, 4 runs (24 atoms, spin-polarised): from 2.4 min (12 k-points, bands at 12 k-points) to 7.7 min (48 k-points, bands at 81 k-points) on 16 vCPUs, summing to 22 min.", "r²SCAN+rVV10+SOC single point with band energies, 2 runs (24 atoms, 12 k-points, bands at 12 k-points): 8.3 to 20 min each on 16 vCPUs (Intel Xeon).", "Together these used 24 vCPU-hours."]}}